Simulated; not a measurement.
{"material": "Al0.67Sc0.33N with C on 2.08% of the anion sites and O on 2.08% of the anion sites, stress-free", "series": ["Wurtzites with 1 C on anion sites and 1 O on anion sites, in a cell of 48 formula units, stress-free: the host changes", "Al0.67Sc0.33N with n C on anion sites and n O on anion sites, in a cell of 48 formula units, stress-free: the number n changes"], "method": "Plane-wave PAW DFT in our DFT code, with static nuclei, in a neutral periodic cell of 48 formula units, Al32Sc16CN46O. Structures were searched with the learned potential PET-MAD, which also proposed the steps, and relaxed on r²SCAN+rVV10's forces at the k-point (¼, ¼, ¼). Values in r²SCAN, PBEsol and LDA are each relaxed again in that functional, on its own lattice, and HSE06's are single points on the r²SCAN+rVV10 structures. Energies, gaps and charges are taken on four k-points that include Γ, after a search for lower electronic states, which also tries spin in the main method, and in the others if the gap is narrow. A gap is between the last filled and the first empty level there, a defect's included. The smooth cutoff is centred at 570 eV, or 510 eV in HSE06. The cell's size and c/a are free, and it keeps its hexagonal or cubic shape. The cations are in one fixed quasi-random arrangement. Coordinations are Hoppe's effective ones, with their weighted bond lengths. PET-MAD tried each compensating vacancy or guest anion on each site in turn, separately in each stress-free phase. The layered structure is the wurtzite's own cell, relaxed with each column's mean buckling held at zero, so it needn't be a minimum. Rock salt and zinc blende have a quasi-random arrangement of their own. Two cells' levels are lined up by the mean electrostatic potential at their N atoms. There is no vibrational, surface or interface energy.", "known_errors": ["The checks against measurements give mean differences, for r²SCAN+rVV10 unless another method is named. Our marks were set beforehand. A value's is in brackets, and changes between compositions or stresses have to be within 50% of their size, with 80% going the right way.", "The lattice constant a, against AlScN and GaScN films: 0.8% off on 13 values (mark 1%); the changes are 31% off; 9 of 9 go the right way. This met our marks.", "The ratio c/a, against AlScN, AlBN, GaScN and ZnMgO films: 0.9% off on 20 values (mark 1.5%); the changes are 33% off; 12 of 12 go the right way. This met our marks.", "The HSE06 gap, against AlScN, AlBN, AlYN and ZnMgO films: 12% off on 13 values (mark 10%); the changes are 39% off; 7 of 8 go the right way. This missed our marks.", "The dopant's share past which rock salt is lower than wurtzite, against where it first appears in films: 33% off on 4 values (mark 25%). This missed our marks. It's 49% against 35 to 40% in AlScN, 37% against 58% in ZnMgO, and 19% against 30% in AlCrN.", "Other dopants weren't checked, nor the effects of vacancies or strain.", "VASP's r²SCAN+rVV10 differs by 1% on 7 energies (of 339 meV per formula unit on average).", "In undoped crystals, on 33 energies (of 350 meV per formula unit on average), the differences from the RPA are 3% for r²SCAN+rVV10, 5% for r²SCAN, 9% for PBEsol, 6% for LDA and 4% for HSE06.", "A doped cell's stress-free phases are searched twice, the second time harder. So a lower form may remain.", "Another quasi-random arrangement of the dopants changed 36 energies between phases by 5% on average, and 27 meV per formula unit at most."], "energy_over_the_wurtzite_phase_meV_per_formula_unit": {"layered hexagonal (held flat)": {"r²SCAN+rVV10": 80.7, "r²SCAN": 90.8, "PBEsol": 46.4, "LDA": 37.4, "HSE06": 79.3, "methods_agree_on_the_sign": "yes"}, "rock salt": {"r²SCAN+rVV10": 108.6, "r²SCAN": 153.4, "PBEsol": 32.8, "LDA": 10.3, "HSE06": 116.5, "methods_agree_on_the_sign": "yes"}, "zinc blende": {"r²SCAN+rVV10": 111.4, "r²SCAN": 109.8, "PBEsol": 105.9, "LDA": 110.8, "HSE06": 115.0, "methods_agree_on_the_sign": "yes"}}, "lowest_of_these": {"r²SCAN+rVV10": "wurtzite", "r²SCAN": "wurtzite", "PBEsol": "wurtzite", "LDA": "wurtzite", "HSE06": "wurtzite"}, "changes": {"from": "AlN with Sc on 33.3% of the cation sites, stress-free", "the layered hexagonal (held flat) phase's energy over the wurtzite phase's, in meV per formula unit": {"r²SCAN+rVV10": 5.1, "r²SCAN": 4.5, "PBEsol": 5.7, "LDA": 6.4, "HSE06": 5.2, "methods_agree_on_the_sign": "yes"}, "the rock salt phase's energy over the wurtzite phase's, in meV per formula unit": {"r²SCAN+rVV10": 6.7, "r²SCAN": 6.0, "PBEsol": 6.4, "LDA": 7.0, "HSE06": 7.5, "methods_agree_on_the_sign": "yes"}, "the zinc blende phase's energy over the wurtzite phase's, in meV per formula unit": {"r²SCAN+rVV10": 7.8, "r²SCAN": 7.7, "PBEsol": 7.0, "LDA": 7.6, "HSE06": 8.1, "methods_agree_on_the_sign": "yes"}, "the wurtzite phase's gap, in eV": {"r²SCAN+rVV10": -0.78, "r²SCAN": -0.8, "PBEsol": -0.7, "LDA": -0.72, "HSE06": -0.82, "methods_agree_on_the_sign": "yes"}, "the wurtzite phase's last filled and first empty levels, in eV": {"HSE06": [0.72, -0.1]}}, "phases": {"wurtzite": {"search": "PET-MAD relaxed 171 starts, of which 171 kept this phase, and r²SCAN+rVV10 refined 18.", "r²SCAN+rVV10": {"a_A": 3.268, "c_A": 4.98, "c_over_a": 1.524, "mean_u": 0.397, "least_and_most_buckling_of_a_column_A": [0.28, 0.62], "volume_per_cation_site_A3": 23.03, "by_element": {"Al": {"coordination": 4.0, "bond_A": 1.907, "bader_charge_e": 2.49}, "Sc": {"coordination": 4.0, "bond_A": 2.08, "bader_charge_e": 1.88}, "N": {"coordination": 3.8, "bond_A": 1.945, "bader_charge_e": -2.29}, "O": {"coordination": 3.5, "bond_A": 1.936, "bader_charge_e": -1.64}, "C": {"coordination": 3.9, "bond_A": 2.015, "bader_charge_e": -2.84}}}, "r²SCAN": {"a_A": 3.27, "c_A": 4.998}, "PBEsol": {"a_A": 3.275, "c_A": 4.958}, "LDA": {"a_A": 3.252, "c_A": 4.903}, "gap_eV": {"r²SCAN+rVV10": 2.92, "r²SCAN": 2.95, "PBEsol": 2.49, "LDA": 2.42, "HSE06": 3.76}, "lowest_sites_found": [{"what": "O", "bonded_sites": ["Al", "Al", "Sc", "Sc"]}, {"what": "C", "bonded_sites": ["Al", "Al", "Al", "Sc"]}]}, "layered hexagonal (held flat)": {"r²SCAN+rVV10": {"a_A": 3.425, "c_A": 4.304, "c_over_a": 1.256, "mean_u": 0.5, "least_and_most_buckling_of_a_column_A": [0.0, 0.0], "volume_per_cation_site_A3": 21.87, "by_element": {"Al": {"coordination": 4.5, "bond_A": 1.972, "bader_charge_e": 2.51}, "Sc": {"coordination": 4.8, "bond_A": 2.111, "bader_charge_e": 1.88}, "N": {"coordination": 4.5, "bond_A": 2.011, "bader_charge_e": -2.3}, "O": {"coordination": 3.7, "bond_A": 2.009, "bader_charge_e": -1.62}, "C": {"coordination": 4.8, "bond_A": 2.04, "bader_charge_e": -2.77}}}, "r²SCAN": {"a_A": 3.43, "c_A": 4.311}, "PBEsol": {"a_A": 3.431, "c_A": 4.291}, "LDA": {"a_A": 3.405, "c_A": 4.249}, "gap_eV": {"r²SCAN+rVV10": 1.5, "r²SCAN": 1.52, "PBEsol": 1.1, "LDA": 1.0, "HSE06": 2.36}, "last_filled_and_first_empty_levels'_shifts_from_the_wurtzite_phase_eV": {"HSE06": [0.93, -0.48]}}, "rock salt": {"search": "PET-MAD relaxed 171 starts, of which 171 kept this phase, and r²SCAN+rVV10 refined 18.", "r²SCAN+rVV10": {"a_A": 4.216, "volume_per_cation_site_A3": 18.74, "by_element": {"Al": {"coordination": 5.8, "bond_A": 2.068, "bader_charge_e": 2.52}, "Sc": {"coordination": 5.9, "bond_A": 2.163, "bader_charge_e": 1.89}, "N": {"coordination": 5.8, "bond_A": 2.094, "bader_charge_e": -2.32}, "O": {"coordination": 5.1, "bond_A": 2.129, "bader_charge_e": -1.54}, "C": {"coordination": 5.8, "bond_A": 2.091, "bader_charge_e": -2.82}}}, "r²SCAN": {"a_A": 4.222}, "PBEsol": {"a_A": 4.215}, "LDA": {"a_A": 4.18}, "gap_eV": {"r²SCAN+rVV10": 1.65, "r²SCAN": 1.68, "PBEsol": 1.18, "LDA": 1.1, "HSE06": 2.43}, "last_filled_and_first_empty_levels'_shifts_from_the_wurtzite_phase_eV": {"HSE06": [0.5, -0.83]}, "lowest_sites_found": [{"what": "O", "bonded_sites": ["Al", "Al", "Sc", "Sc", "Sc", "Sc"]}, {"what": "C", "bonded_sites": ["Al", "Al", "Al", "Al", "Sc", "Sc"]}]}, "zinc blende": {"search": "PET-MAD relaxed 171 starts, of which 171 kept this phase, and r²SCAN+rVV10 refined 18.", "r²SCAN+rVV10": {"a_A": 4.533, "volume_per_cation_site_A3": 23.29, "by_element": {"Al": {"coordination": 4.0, "bond_A": 1.912, "bader_charge_e": 2.48}, "Sc": {"coordination": 4.0, "bond_A": 2.073, "bader_charge_e": 1.87}, "N": {"coordination": 3.8, "bond_A": 1.95, "bader_charge_e": -2.27}, "O": {"coordination": 3.7, "bond_A": 1.979, "bader_charge_e": -1.63}, "C": {"coordination": 4.0, "bond_A": 1.957, "bader_charge_e": -3.02}}}, "r²SCAN": {"a_A": 4.54}, "PBEsol": {"a_A": 4.535}, "LDA": {"a_A": 4.498}, "gap_eV": {"r²SCAN+rVV10": 2.58, "r²SCAN": 2.61, "PBEsol": 2.19, "LDA": 2.17, "HSE06": 3.24}, "last_filled_and_first_empty_levels'_shifts_from_the_wurtzite_phase_eV": {"HSE06": [-0.11, -0.63]}, "lowest_sites_found": [{"what": "O", "bonded_sites": ["Al", "Al", "Sc", "Sc"]}, {"what": "C", "bonded_sites": ["Al", "Al", "Al", "Al"]}]}}, "r²SCAN+rVV10_structure_of_the_wurtzite_phase": {"cell_A": [[9.804, 0.0, 0.0], [0.0, 11.32, 0.0], [0.0, 0.0, 9.96]], "fractional_positions": {"Al": "0.9985 0.0100 0.0022; 0.1663 0.2445 0.0012; 0.9980 0.1616 0.2513; 0.9888 0.0095 0.5055; 0.1543 0.2547 0.5034; 0.9955 0.1699 0.7536; 0.1633 0.4132 0.7553; 0.9909 0.6700 0.2604; 0.1555 0.9250 0.2510; 0.9910 0.4948 0.5119; 0.9946 0.6688 0.7454; 0.1601 0.9203 0.7523; 0.3322 0.1701 0.2614; 0.5074 0.4088 0.2601; 0.5113 0.2485 0.5007; 0.3394 0.4966 0.0089; 0.5036 0.7469 0.9986; 0.5129 0.9178 0.2585; 0.5145 0.7501 0.5074; 0.5043 0.9116 0.7445; 0.8326 0.2458 0.0007; 0.6697 0.1607 0.2580; 0.6754 0.9983 0.5058; 0.8331 0.2485 0.5051; 0.6746 0.1639 0.7487; 0.8309 0.4121 0.7525; 0.6603 0.4968 0.9992; 0.8367 0.9205 0.2578; 0.6770 0.5008 0.5070; 0.8289 0.7503 0.5085; 0.6726 0.6667 0.7532; 0.8389 0.9212 0.7481", "Sc": "0.1600 0.4133 0.2390; 0.9961 0.4979 0.9828; 0.1590 0.7556 0.0058; 0.1562 0.7531 0.4894; 0.3339 0.9982 0.0047; 0.5002 0.2524 0.0005; 0.3399 0.9985 0.4725; 0.3293 0.1623 0.7305; 0.5043 0.4175 0.7393; 0.3400 0.6748 0.2419; 0.3315 0.4958 0.4868; 0.3317 0.6698 0.7477; 0.6690 0.9993 0.9951; 0.8313 0.4112 0.2468; 0.8327 0.7562 0.9921; 0.6718 0.6661 0.2467", "N": "0.9952 0.0023 0.1955; 0.1633 0.2346 0.1932; 0.9958 0.1670 0.4439; 0.1447 0.4133 0.4469; 0.0007 0.0068 0.6927; 0.1470 0.2565 0.6928; 0.9991 0.1720 0.9448; 0.1809 0.4086 0.9533; 0.9933 0.5169 0.1895; 0.1499 0.7594 0.2244; 0.9811 0.6560 0.4534; 0.9973 0.4986 0.7093; 0.1504 0.7588 0.6992; 0.9990 0.6688 0.9315; 0.1526 0.9277 0.9420; 0.5032 0.2457 0.2140; 0.3311 0.1861 0.4601; 0.5205 0.4117 0.4544; 0.3317 0.9799 0.6907; 0.5164 0.2406 0.6910; 0.3245 0.1697 0.9400; 0.4976 0.4264 0.9459; 0.3474 0.4910 0.2081; 0.5107 0.7647 0.1867; 0.3463 0.6789 0.4555; 0.5257 0.9086 0.4501; 0.3175 0.4947 0.6936; 0.5168 0.7498 0.6956; 0.3383 0.6611 0.9680; 0.5010 0.9020 0.9333; 0.6735 0.0000 0.2065; 0.8334 0.2338 0.1918; 0.6728 0.1619 0.4495; 0.8329 0.4118 0.4578; 0.6716 0.9992 0.6984; 0.8341 0.2487 0.6954; 0.6760 0.1710 0.9371; 0.8161 0.4065 0.9453; 0.6554 0.4907 0.1892; 0.8445 0.7622 0.2012; 0.6716 0.6638 0.4557; 0.8387 0.9159 0.4519; 0.6842 0.5078 0.6955; 0.8327 0.7548 0.7016; 0.6588 0.6579 0.9459; 0.8485 0.9290 0.9351", "O": "0.1388 0.9310 0.4413", "C": "0.3351 0.9978 0.2304"}}, "run_times": ["one phase's search with PET-MAD, and its r²SCAN+rVV10 relaxations in our DFT code, 6 runs (96 atoms): 462 to 2,807 s each on 8 vCPUs (AMD EPYC, AMD EPYC 9755, Intel Xeon).", "one route's r²SCAN+rVV10 relaxations and elastic bands in our DFT code, with starts and steps from PET-MAD (96 atoms): 602 s on 8 vCPUs (AMD EPYC 9755).", "r²SCAN+rVV10 single points in our DFT code, with a search for lower electronic states and Bader charges (96 atoms): 913 s on 8 vCPUs (AMD EPYC 9755).", "the phases, bands and saddle relaxed again in r²SCAN, in our DFT code, with steps from PET-MAD (96 atoms): 827 s on 8 vCPUs (AMD EPYC 9755).", "r²SCAN single points in our DFT code, with a search for lower electronic states (96 atoms): 373 s on 8 vCPUs (AMD EPYC 9755).", "the phases, bands and saddle relaxed again in PBEsol, in our DFT code, with steps from PET-MAD (96 atoms): 445 s on 8 vCPUs (AMD EPYC 9755).", "PBEsol single points in our DFT code, with a search for lower electronic states (96 atoms): 93 s on 8 vCPUs (AMD EPYC 9755).", "the phases, bands and saddle relaxed again in LDA, in our DFT code, with steps from PET-MAD (96 atoms): 752 s on 8 vCPUs (AMD EPYC 9755).", "LDA single points in our DFT code, with a search for lower electronic states (96 atoms): 115 s on 8 vCPUs (AMD EPYC 9755).", "HSE06 single points in our DFT code, with a search for lower electronic states (96 atoms): 37 s on one H100."]}